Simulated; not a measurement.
{"defect": "interstitial H", "place": "2.3 Å into the amorphous In₂O₃ from interface 1, amorphous In₂O₃ under amorphous HfO₂", "stack": "amorphous HfO₂ on amorphous In₂O₃", "series": ["interstitial H in a stack of amorphous HfO₂ on amorphous In₂O₃, by its depth at interface 1, amorphous In₂O₃ under amorphous HfO₂"], "model": "The clean cell has 250 atoms and is 11.0 × 11.0 Å in the plane. It repeats 14 Å of amorphous In₂O₃ and 12 Å of amorphous HfO₂, with no vacuum. The periodic stack has 14 Å of amorphous In₂O₃ and 12 Å of amorphous HfO₂, with two abrupt interfaces and no hydrogen. Both glasses were melted and quenched together, with walls to keep their cations from mixing, on the learned potential NEP89, and then annealed on the learned potential PET-MAD, while a restraint kept the layers from polarising along the normal. This one was chosen from 8 that r²SCAN relaxed, by their energies, gaps, built-in fields and odd coordinations. r²SCAN aged it by keeping whichever of 420 local disturbances lowered it without ordering the glass further, and relaxed its atoms and its period at a fixed area. It is one model of many possible local structures.", "method": "Plane-wave PAW DFT in our DFT code, with waves that fade out about a cutoff of 510 eV and end at 561, the one k-point (¼, ¼, ¼) and 0.01 eV of Gaussian smearing. The meta-GGA r²SCAN and the screened hybrid HSE06 each relaxed all the atoms, at a fixed lattice. The learned potential PET-MAD, which knows no charge, relaxed 74 starts near this site and proposed 32 forms. Rough neutral single points, and then the relaxed states' orbitals, suggested which charges could be stable with the Fermi level between about -0.3 and 3.6 eV on HSE06's scale below. No charge past ±4 was tried, nor past ±2 in a cell that differs from the clean one only by an O atom or an added H. r²SCAN relaxed the likeliest forms, and some that were built by rule, with the charge +1, 0 or −1. In each charge that it held, it also relaxed any new form among the lowest two that another learned potential found from those forms and 32 or more distortions. That search had two rounds, whose starts and forms are counted together, repeats included. The second had more and other distortions, and handed up to twice as many forms to r²SCAN. HSE06 relaxed the lowest of them and further starts, with the charge +1, 0 or −1. Each charge's lowest state was then solved again, in every functional, with a free spin and a search for lower electronic states. A charge counts only if it stays at the defect. Its periodic images are removed by this study's own solution of Komsa and Pasquarello's model, with a Gaussian charge and a fitted dipole between layers of calculated permittivity, lined up at the far atoms. As a check, HSE06 relaxed each state again in a cell of twice the area, without that search. A layer's band edges are calculated apart, in the same functional on a k-mesh, and lined up by the potential at its inner atoms. They are the bulk material's, and lack a thin layer's confinement, though a monolayer's are those of the lone sheet. A crystal's have r²SCAN's shift from spin–orbit coupling, which nothing else has, and a glass's lie in the tails of its bands. No energy has vibrations or temperature.", "known_errors": "Against 10 measured levels of dangling bonds at Si and SiC under SiO₂, HSE06 was 0.58 eV off on average (28% of the gap). That failed our check, as it did no better between like cases than predicting no change. On Si its +1/0 levels were on average 0.31 eV too low (28%), and its 0/−1 levels 0.13 eV too high (12%). On SiC those of a C adatom over a second-layer C, which may not be the measured centre, were 2.01 eV too high (62%). Against 46 measured levels of main-group defects in bulk crystals, placed in the middle of such stacks' channels, HSE06 gave a value for 43, and was 0.13 eV off on average (7% of the gap). That missed our marks, but beat predicting no change between like cases. Against 24 measured levels of transition metals placed likewise, HSE06 was 0.18 eV off on average (13% of the gap). That passed our check. Against 9 measured levels in insulators, which are less surely assigned, HSE06 gave a value for 7, and was 0.54 eV off on average (8% of the insulator's calculated gap), mostly too low. That missed our marks, but beat predicting no change between like cases. Against 36 measured valence offsets at insulators, HSE06 was 0.73 eV off on average (36% of their size), mostly too low. That missed our marks, but beat predicting no change between like cases. HSE06's isotropic hyperfine couplings were a median of 22% from 9 measured ones. That missed our marks, but beat predicting no change between like cases. A 4×4 k-mesh moved r²SCAN's formation energies of seven defects by up to 0.03 eV (about 1%) in a stack on Si that is 12 Å wide, and a Si vacancy's by 0.18 eV (about 5%) in one of 11 Å. The search for forms had one round unless the method says two, and it can miss a lower one, above all in a glass. After one round, a harder search put some charge over 0.1 eV lower in r²SCAN in 18 of 70 random defects, by 0.55 eV on average (19% of those formation energies) and up to 1.3. After two, a third round did so in 8 of 50 others, by 0.47 eV on average (23% of those formation energies) and up to 1.0. A state with fewer than two unpaired electrons had our DFT code's light search for lower electronic states, and its standard one lowered none of 180 such states. In 139 defects, VASP's r²SCAN levels on the same structures differed by 0.02 eV on average (0.8% of the first layer's HSE06 gap).", "notes": ["In HSE06 these atoms have left their sites in the clean stack, by up to 1.7 Å: in charge +1, O220 and O225. The energies and levels of such a charge include that rearrangement.", "In charge −1 it lies 1.3 Å into the amorphous In₂O₃ from interface 1, amorphous In₂O₃ under amorphous HfO₂.", "At a level outside the gap of amorphous In₂O₃, one of the two charges would in time give its carrier to those bands. It stays at the defect here, since this thin cell's gap is wider or its own atoms hold it."], "conventions": "Edges, levels and orbitals count from each functional's own valence edge of amorphous In₂O₃, where that layer comes nearest to the defect. A formation energy has the Fermi level there, and exchanges atoms with H₂ molecules. Atoms keep their numbers in the clean stack. The near atoms' places count from the defect's centre, with z across the layers. Each is at its periodic image nearest that, so a bond may cross the cell's edge. An IAO charge is an atom's charge in our DFT code's intrinsic atomic orbitals. A distortion includes any shift of whole layers against each other, which so small a cell can exaggerate.", "band_edges_eV": {"HSE06": {"amorphous In₂O₃": {"valence": 0.0, "conduction": 2.04}, "amorphous HfO₂": {"valence": -0.26, "conduction": 5.29}}, "HISS": {"amorphous In₂O₃": {"valence": 0.0, "conduction": 2.96}, "amorphous HfO₂": {"valence": -0.29, "conduction": 6.07}}, "TASK": {"amorphous In₂O₃": {"valence": 0.0, "conduction": 2.02}, "amorphous HfO₂": {"valence": -0.26, "conduction": 5.06}}, "r²SCAN": {"amorphous In₂O₃": {"valence": 0.0, "conduction": 1.12}, "amorphous HfO₂": {"valence": -0.25, "conduction": 4.19}}}, "lowest held charges as the Fermi level rises through the gap of amorphous In₂O₃": {"HSE06": ["+1"], "HISS": ["+1"], "TASK": ["+1"], "r²SCAN": ["+1"]}, "charge_transition_levels": [{"charges": "+1/−1", "eV": {"HSE06": 3.5, "HISS": 4.15, "TASK": 2.71, "r²SCAN": 2.61}, "against amorphous In₂O₃": {"over the conduction edge": ["HSE06", "HISS", "TASK", "r²SCAN"]}, "in_HSE06": {"both_charges_can_be_the_lowest": true, "mass_weighted_distortion_angstrom_root_u": 26.4, "note": "The two charges differ in their bonds, so the distortion and any relaxation energy include that rebonding, which may have a barrier.", "from the edges of amorphous In₂O₃, eV": {"over_valence": 3.5, "under_conduction": -1.46}, "from the edges of amorphous HfO₂, eV": {"over_valence": 3.76, "under_conduction": 1.79}, "eV in a cell of twice the area": 3.46}}], "charge_states": [{"charge": "+1", "formation_energy_eV": {"HSE06": -3.31, "HISS": -4.05, "r²SCAN": -2.35}, "in_HSE06": {"net_spin_moment_mu_B": 0, "atoms": [{"atom": "H251", "bonds_angstrom": {"O220": 0.972}, "iao_charge": 0.38}, {"atom": "In1", "bonds_angstrom": {"O90": 2.054, "O57": 2.088, "O115": 2.115, "O70": 2.141, "O91": 2.422}, "iao_charge": 1.21, "iao_charge_in_the_clean_stack": 1.2}, {"atom": "O225", "bonds_angstrom": {"In21": 1.994, "In3": 2.21, "In17": 2.285, "In46": 2.418}, "bond_angles_degrees": [82.5, 90.6, 99.5, 119.0, 125.3, 129.2], "iao_charge": -0.82, "iao_charge_in_the_clean_stack": -0.82}, {"atom": "In2", "bonds_angstrom": {"O54": 2.107, "O223": 2.113, "O67": 2.116, "O73": 2.24, "O216": 2.282, "O122": 2.365}, "iao_charge": 1.26, "iao_charge_in_the_clean_stack": 1.25}, {"atom": "O79", "bonds_angstrom": {"In8": 2.086, "In48": 2.096, "In4": 2.157}, "bond_angles_degrees": [99.1, 106.4, 130.4], "iao_charge": -0.82, "iao_charge_in_the_clean_stack": -0.79}, {"atom": "In8", "bonds_angstrom": {"O79": 2.086, "O112": 2.162, "O64": 2.193, "O57": 2.213, "O115": 2.389}, "iao_charge": 1.24, "iao_charge_in_the_clean_stack": 1.21}, {"atom": "O239", "bonds_angstrom": {"In11": 2.058, "In5": 2.111, "In44": 2.132}, "bond_angles_degrees": [94.7, 117.9, 123.1], "iao_charge": -0.84, "iao_charge_in_the_clean_stack": -0.82}, {"atom": "In13", "bonds_angstrom": {"O56": 2.078, "O60": 2.084, "O84": 2.085, "O185": 2.098, "O174": 2.218}, "iao_charge": 1.18, "iao_charge_in_the_clean_stack": 1.19}], "new_bonds_angstrom": {"In2–O216": 2.28, "In3–O225": 2.21, "In8–O64": 2.19, "In13–O174": 2.22, "In17–O57": 2.27, "In35–O101": 2.48, "In38–O126": 2.25, "O220–H251": 0.97}, "broken_bonds_angstrom": {"In1–O225": 4.27, "In2–O79": 3.23, "In8–O239": 3.12, "In13–O90": 2.63, "In21–O220": 3.98, "In24–O174": 2.87, "O129–Hf147": 3.16}, "largest_move_of_a_host_atom_angstrom": {"within 5 Å": 1.64, "beyond": 0.87}, "included_correction_for_periodic_images_eV": 0.04, "near_atoms_angstrom": {"H251": [0.0, 0.0, 0.0], "O220": [-0.1, -0.46, -0.85], "O237": [-0.87, -0.68, 1.68], "In3": [-2.08, -1.14, -0.03], "In12": [1.89, -1.27, -0.8], "O107": [1.91, -0.73, 1.32], "O173": [-0.34, 2.58, -0.46], "In30": [-1.19, 1.59, -2.15], "O61": [2.79, 0.73, -1.03], "O217": [-2.7, 0.38, -1.42], "In5": [1.62, 2.5, -1.01], "Hf139": [0.65, -1.48, 2.88], "O128": [0.8, 1.61, -2.91], "In31": [-1.69, 0.77, 2.9], "In24": [3.13, 0.95, 1.3], "O191": [-0.22, 2.32, 2.72], "O225": [-1.77, -3.32, -0.18], "O185": [-3.74, -0.58, 1.36], "O90": [-2.91, 2.91, 0.97], "In21": [-0.08, -4.28, 0.27], "O70": [-2.35, 3.5, -2.42], "In46": [-3.06, -3.38, -2.22], "O56": [-3.36, 1.96, 3.33], "O84": [5.05, 0.84, 0.29], "In13": [-4.68, 1.21, 1.91], "O239": [2.57, 3.97, -2.2], "In1": [-3.6, 3.86, -0.72], "In11": [2.13, 3.06, -3.99], "In17": [-3.73, -4.05, 0.73], "In44": [2.12, -4.98, -1.79], "O174": [5.08, -0.24, 3.03], "In4": [-3.53, 3.05, -4.27], "O112": [4.0, -5.09, -0.62], "O115": [5.4, 3.42, -1.24], "O57": [-3.83, -5.13, -1.26], "O60": [5.38, 3.06, 2.16], "O64": [-5.02, -3.58, -3.21], "O91": [-4.64, 5.11, 1.08], "O223": [2.74, 4.08, -5.67], "O79": [-4.97, 4.64, -4.05], "In8": [5.27, -5.46, -2.33], "In48": [-4.13, -4.67, -4.96], "O73": [2.38, -4.32, -6.52], "O67": [5.29, -3.94, -6.12], "In2": [4.17, 5.33, -6.6], "O54": [4.29, 3.58, -7.76], "O122": [-4.52, 4.99, -6.92], "O216": [4.28, -4.78, -8.7]}}, "change of HSE06's formation energy in a cell of twice the area, eV": 0.05, "higher_forms_without_the_electronic_search": {"HSE06": [{"eV_higher": 0.18, "net_spin_moment_mu_B": 0, "new_bonds_angstrom": {"In2–O216": 2.29, "In8–O64": 2.31, "In13–O174": 2.37, "In17–O57": 2.44, "In35–O101": 2.5, "In38–O126": 2.19, "In38–O225": 2.27, "In48–O122": 2.36, "O173–H251": 0.97}, "broken_bonds_angstrom": {"In2–O79": 3.1, "In8–O115": 2.51, "In8–O239": 3.13, "In38–O173": 2.53, "In46–O225": 3.39, "O129–Hf147": 3.04}}], "r²SCAN": [{"eV_higher": 0.13, "net_spin_moment_mu_B": 0, "new_bonds_angstrom": {"In2–O216": 2.32, "In8–O64": 2.36, "In13–O174": 2.46, "In17–O57": 2.48, "In38–O126": 2.22, "In38–O225": 2.27, "In48–O122": 2.4, "O173–H251": 0.98}, "broken_bonds_angstrom": {"In2–O79": 2.99, "In8–O239": 3.09, "In46–O225": 3.37, "O129–Hf147": 2.95}}, {"eV_higher": 0.22, "net_spin_moment_mu_B": 0, "new_bonds_angstrom": {"O107–H251": 0.99}}, {"eV_higher": 0.27, "net_spin_moment_mu_B": 0, "new_bonds_angstrom": {"In2–O216": 2.41, "In13–O174": 2.43, "Hf139–O250": 2.55, "O220–H251": 0.97}, "broken_bonds_angstrom": {"In2–O79": 2.76, "In21–O220": 4.2}}]}}, {"charge": "−1", "formation_energy_eV": {"HSE06": 3.7, "HISS": 4.25, "r²SCAN": 2.87}, "in_HSE06": {"net_spin_moment_mu_B": 0, "atoms": [{"atom": "H251", "bonds_angstrom": {"In31": 1.936, "In13": 2.095}, "bond_angles_degrees": [98.8], "iao_charge": -0.21}, {"atom": "Hf139", "bonds_angstrom": {"O197": 1.985, "O237": 2.008, "O107": 2.091, "O113": 2.096, "O243": 2.242, "O250": 2.318}, "iao_charge": 1.59, "iao_charge_in_the_clean_stack": 1.65}, {"atom": "O224", "bonds_angstrom": {"Hf145": 2.062, "Hf149": 2.108, "In31": 2.165}, "bond_angles_degrees": [94.1, 100.9, 153.0], "iao_charge": -0.81, "iao_charge_in_the_clean_stack": -0.84}], "new_bonds_angstrom": {"In13–H251": 2.1, "In31–H251": 1.94, "Hf139–O250": 2.32}, "broken_bonds_angstrom": {"Hf139–O224": 3.02}, "largest_move_of_a_host_atom_angstrom": {"within 5 Å": 0.47, "beyond": 0.37}, "localised_orbitals": [{"eV": 0.51, "spin": "both", "filling": 1.0, "share_on_the_near_atoms": 0.75, "largest_shares": {"H251": 0.28, "O237": 0.1, "O90": 0.1, "O185": 0.08}}], "included_correction_for_periodic_images_eV": 0.04, "near_atoms_angstrom": {"In3": [-1.84, -0.9, 0.05], "O237": [-0.72, -0.79, 1.82], "O220": [-0.29, -2.11, -0.6], "O107": [2.01, -0.79, 1.25], "In12": [1.83, -1.56, -0.72], "O173": [-0.2, 2.47, -0.61], "H251": [-2.16, 1.06, 1.01], "O217": [-2.49, 0.4, -1.48], "In5": [1.78, 2.21, -1.04], "O61": [2.86, 0.45, -1.16], "In30": [-1.21, 1.77, -2.31], "Hf139": [0.82, -1.76, 2.67], "O128": [0.83, 1.41, -2.91], "In31": [-1.57, 0.83, 2.84], "O191": [-0.12, 2.41, 2.7], "In24": [3.39, 0.75, 1.47], "O113": [-0.01, -3.63, 2.24], "O224": [-0.21, 0.44, 4.48], "In13": [-4.18, 1.49, 1.38], "O197": [2.08, -1.1, 4.05], "O250": [2.55, -3.3, 2.63], "O243": [-0.55, -2.28, 4.37], "Hf145": [1.0, 2.11, 4.4], "O225": [-2.28, -4.71, -0.36], "Hf149": [-1.53, -0.88, 5.46]}}, "change of HSE06's formation energy in a cell of twice the area, eV": -0.03, "higher_forms_without_the_electronic_search": {"HSE06": [{"eV_higher": 0.07, "net_spin_moment_mu_B": 0, "new_bonds_angstrom": {"In5–H251": 1.87}, "broken_bonds_angstrom": {"In5–O239": 3.3, "In24–O61": 3.07, "In46–O225": 2.98, "O129–Hf147": 2.95}}], "r²SCAN": [{"eV_higher": 0.11, "net_spin_moment_mu_B": 0, "new_bonds_angstrom": {"In5–H251": 1.86, "In33–O80": 2.47, "In51–O61": 2.4}, "broken_bonds_angstrom": {"In5–O239": 3.26, "In18–O91": 2.58, "In24–O61": 3.19, "In37–O80": 2.66, "In51–O83": 2.66}}, {"eV_higher": 0.19, "net_spin_moment_mu_B": 0, "new_bonds_angstrom": {"In3–H251": 2.02, "In30–H251": 2.04}, "broken_bonds_angstrom": {"In3–O185": 2.66}}, {"eV_higher": 0.43, "net_spin_moment_mu_B": 0, "new_bonds_angstrom": {"In13–O174": 2.18, "In24–H251": 1.94, "Hf139–H251": 2.24, "Hf145–H251": 2.15}, "broken_bonds_angstrom": {"In13–O90": 3.0, "In24–O174": 2.93, "O98–Hf169": 2.85, "O129–Hf147": 3.11, "Hf166–O197": 2.91}}]}}], "charges_tried_and_not_held": {"HSE06": {"0": "an electron lay in the stack's own empty states, wholly or in part"}, "r²SCAN": {"0": "an electron lay in the stack's own empty states, wholly or in part"}}, "agreement_of_the_functionals": {"formation_energies_of_one_sign": "2 of 2"}, "run_times": ["r²SCAN relaxation in our DFT code, 24 runs (250 to 251 atoms): 114 to 1,445 s each on 16 vCPUs (AMD EPYC, Intel Xeon, Intel Xeon 6975P-C).", "search of the defect's forms with the learned potential PET-MAD, 2 runs (251 atoms): 278 to 634 s each on 16 vCPUs (AMD EPYC, Intel Xeon).", "r²SCAN single point with a search for lower states in our DFT code, 3 runs (250 to 251 atoms): 163 to 649 s each on 32 vCPUs (AMD EPYC, Intel Xeon).", "r²SCAN rough single points on the proposed forms in our DFT code, 8 runs (251 atoms): 167 to 205 s each on 16 vCPUs (AMD EPYC, Intel Xeon).", "r²SCAN relaxation in our DFT code (251 atoms): 42 s on one H100.", "relaxations with a learned potential, and not DFT, 4 runs (251 atoms): 8 to 19 s each on one shared H100.", "HSE06 relaxation in our DFT code (250 atoms): 29 s on one H200.", "HSE06 single point with a search for lower states in our DFT code (250 atoms): 55 s on one H200.", "HSE06 relaxation in our DFT code, 4 runs (251 atoms): 413 to 681 s each on 32 vCPUs (AMD EPYC, AMD EPYC 9755, Intel Xeon).", "HSE06 relaxation in our DFT code, 3 runs (251 to 501 atoms): 77 to 159 s each on one H100.", "HSE06 single point with a search for lower states in our DFT code, 2 runs (251 atoms): 1,272 to 3,132 s each on 32 vCPUs (AMD EPYC, Intel Xeon).", "HISS single point with a search for lower states in our DFT code, 2 runs (251 atoms): 1,346 to 1,893 s each on 32 vCPUs (AMD EPYC).", "HISS single point with a search for lower states in our DFT code (250 atoms): 83 s on one H200.", "TASK single point with a search for lower states in our DFT code, 3 runs (250 to 251 atoms): 154 to 197 s each on 32 vCPUs (AMD EPYC).", "HSE06 relaxation in our DFT code (500 atoms): 877 s on 60 vCPUs (Intel Xeon)."]}